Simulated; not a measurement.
{"formula": "Cr(O2)F4", "space_group": "P-1", "property": "band gap", "method": {"name": "HSE06, without phonons or spin–orbit coupling", "program": "dft", "known_error": "In our tests on 44 magnetic insulators of 3d metals, HSE06 missed the measured gap, mostly an edge of absorption, by 0.7 eV on average, and was usually too wide."}, "notes": ["Whether the gap is direct is judged in the zone of the magnetic cell, which is twice as large as the crystal's primitive cell and folds its bands.", "HSE06 can hold up moments and open a false gap in a compound that is really a metal, as many with one d electron or a mixed valence are.", "The remaining notes are on the crystal's structure and ground state.", "r²SCAN+rVV10 can choose the wrong magnetic order, or give one to a crystal that really has none."], "caution": "The crystal's structure or ground state is in some doubt; see the notes after the results.", "structure": {"cell": {"a": 2.933, "b": 4.375, "c": 7.391, "alpha": 105.82, "beta": 92.81, "gamma": 91.88}, "sites": [["Cr", "1a", 0, 0, 0], ["O", "2i", 0.5069, 0.6381, 0.5035], ["F", "2i", -0.0191, 0.1361, 0.7988], ["F", "2i", 0.4838, 0.7272, 0.8997]], "relaxed_in": "r²SCAN+rVV10", "starting_structure": "a calculated one from the Alexandria database"}, "values": {"band_gap_eV": 0.78, "gap_type": "direct", "least_direct_gap_eV": 0.78}, "ground_state": {"method": "r²SCAN+rVV10", "program": "dft", "energy_above_hull_meV_per_atom": 63, "band_gap_eV": 0.16, "magnetic_order": "antiferromagnetic"}, "notes_on_the_results": {"notes": ["The remaining notes are on the crystal's structure and ground state.", "The crystal's relaxation moved far from the starting structure.", "Another structure of this formula, one from Alexandria in space group P-1 too but with its atoms arranged differently, lies 5 meV per atom below the crystal."]}, "run_times": {"this_property": ["HSE06 single point with band energies, 2 runs (14 atoms, 48 k-points, spin-polarised): 36 s (bands at 7 k-points) and 86 s (bands at 9 k-points) on 16 vCPUs (AMD EPYC).", "PBEsol+U single point, 2 runs (14 atoms, 18 k-points, spin-polarised): 10 to 12 s each on 4 vCPUs (AMD EPYC).", "PBEsol+U search for the lowest filling of the orbitals (14 atoms, 18 k-points, spin-polarised, light settings): 92 s on 4 vCPUs (AMD EPYC).", "HSE06 single point with band energies (14 atoms, 48 k-points, bands at 9 k-points, spin-polarised): 8.2 min on 16 vCPUs (AMD EPYC).", "Together these used 2.8 vCPU-hours."]}}